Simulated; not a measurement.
{"formula": "TaRh", "space_group": "P4/mmm", "property": "relaxed structure and formation energy", "method": {"name": "r²SCAN", "program": "dft", "known_error": "On alloys and other crystals with few anions or none in our tests, it missed measured formation enthalpies by 0.05 eV per atom and volumes by 1.5% on average. Its competing phases and elements may have used one too. Put on one zero, their energies agreed within 0.13 meV per atom in nine of ten, but about one magnetic run in fifty ended in another state."}, "notes": ["A learned potential took the relaxation's first steps, and DFT finished it. No distortion of lower symmetry was looked for, except any that an order of spins or orbitals brings, so the crystal may be unstable against one.", "The values with spin–orbit coupling rest on a further run, with no atom moved. All the others leave it out.", "The hull is built from a list of measured and predicted phases of these elements, in the same method. Most of those were relaxed by a learned potential and then loosely by DFT, which in a few left the potential's cell as it was.", "In our tests the cohesive energies of 22 transition metals missed by 0.4 eV per atom on average, and a compound carries its elements' errors in proportion.", "The states at the Fermi level are averaged over about 0.1 eV.", "The formation energy is relative to bcc Ta and fcc Rh."], "structure": {"cell": {"a": 2.857, "c": 3.825}, "sites": [["Ta", "1a", 0, 0, 0], ["Rh", "1d", 0.5, 0.5, 0.5]], "relaxed_in": "r²SCAN", "before_relaxation": {"source": "a calculated one, made by putting other elements into a structure from the Materials Project or the Crystallography Open Database and relaxing it with the learned potential PET-OMat", "space_group": "P4/mmm", "cell": {"a": 2.881, "c": 3.846}, "sites": [["Ta", "1a", 0, 0, 0], ["Rh", "1d", 0.5, 0.5, 0.5]]}}, "values": {"formation_energy_eV_per_atom": -0.502, "energy_above_hull_meV_per_atom": 23, "cohesive_energy_eV_per_atom": 7.2, "band_gap_eV": 0.0, "states_at_fermi_level_per_eV_per_atom": 0.71, "unenhanced_sommerfeld_coefficient_mJ_per_K2_per_mol_of_atoms": 1.66, "density_g_per_cm3": 15.1, "volume_Å3_per_atom": 15.61, "magnetic_order": "none", "formation_energy_with_spin_orbit_eV_per_atom": -0.504, "band_gap_with_spin_orbit_eV": 0.0, "states_at_fermi_level_with_spin_orbit_per_eV_per_atom": 0.71, "dimensions_of_bonding": 3, "is_polar": false, "nearest_neighbours_Å": {"Ta–Rh": 2.78}, "neighbours": {"Ta": "8 Rh at 2.78 Å and 4 Ta at 2.86 Å [cuboctahedron]", "Rh": "8 Ta at 2.78 Å and 4 Rh at 2.86 Å [cuboctahedron]"}, "lowest_mixture_of_other_formulas": [{"formula": "TaRh2", "space_group": "I4_1/amd", "share_of_atoms": 0.6, "formation_energy_eV_per_atom": -0.633, "structure_is_from": "our own calculations"}, {"formula": "Ta3Rh", "space_group": "Pm-3n", "share_of_atoms": 0.4, "formation_energy_eV_per_atom": -0.364, "structure_is_by_analogy": true}], "energy_above_that_mixture_meV_per_atom": 23}, "measured": ["Measured on RhTa (phase not stated): band gap 0 eV (a metal, no gap)."], "notes_on_the_results": {"notes": ["Learned potentials relaxed some other structures of this formula and put them higher, and DFT didn't calculate them, so one may still be lower. The nearest are in space groups Pmma and P2/m, and are estimated to lie about 10 and 15 meV per atom higher.", "The relaxed crystal is itself among the listed phases, one built by analogy with a form of NbRh.", "No lower state came from starting with parallel or opposed spins."]}, "run_times": {"relaxation_and_ground_state": ["The learned potential PET-MAD, first guess at the structure, which DFT may not use (2 atoms): 12 s on 4 vCPUs (AMD EPYC).", "r²SCAN single point, 10 runs: from 2 s (2 atoms, 1,694 k-points, light settings) to 12 s (4 atoms, 864 k-points, spin-polarised, light settings) on 4 vCPUs, summing to 58 s.", "r²SCAN relaxation, 2 runs (2 atoms): 11 s (2,916 k-points, 4 steps) and 25 s (6,760 k-points, 5 steps) on 4 vCPUs (Intel Xeon).", "r²SCAN single point with band energies (2 atoms, 1,372 k-points, bands at 531 k-points): 5 s on 4 vCPUs (Intel Xeon 6975P-C).", "r²SCAN single point with density of states (2 atoms, 4,608 k-points): 6 s on 4 vCPUs (AMD EPYC 9R45).", "r²SCAN+SOC single point with density of states (2 atoms, 4,608 k-points): 14 s on 4 vCPUs (Intel Xeon 6975P-C).", "Together these used 8.7 vCPU-minutes."]}}